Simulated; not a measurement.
{"formula": "PdCu6Au", "space_group": "P-6m2", "property": "optical response and colour of a metal", "method": {"name": "r²SCAN", "program": "dft", "known_error": "In our tests on 21 metals, its reflectance near 633 nm missed the measured one by 4 percentage points in the median, but by 19 to 28 in copper, TiN and AuAl₂, and in an earlier test by 38 in VN."}, "notes": ["The spectrum is that of independent particles, without local fields or spin–orbit coupling. The free electrons' damping isn't calculated, but taken as 0.1 eV. The transitions between bands are smeared by 0.1 eV, and their lifetimes, which would smooth peaks and dips, are left out.", "A reflectance is a flat surface's at normal incidence, and the colour is that of its mirror reflection in daylight. They and ε are means over polarisations. The film is free-standing and has that mean ε, and the sunlight is AM1.5G. The sphere is far smaller than the wavelength, and a value for a range is a mean over photon energy.", "r²SCAN puts the filled d bands of Cu too high, so any transitions from them begin too low, in a true metal by some tenths of an eV.", "The lowest plasmon is taken as the first energy at which ε₁ rises through zero with an ε₂ under 2, or under 5 if that zero is sharp."], "structure": {"cell": {"a": 5.242, "c": 4.269}, "sites": [["Pd", "1a", 0, 0, 0], ["Cu", "3j", 0.506, 0.494, 0], ["Cu", "3k", 0.8303, 0.1697, 0.5], ["Au", "1d", "1/3", "2/3", 0.5]], "relaxed_in": "r²SCAN", "starting_structure": "a calculated one from the Alexandria database"}, "values": {"unscreened_plasma_energy_of_free_electrons_eV": 6.87, "least_unscreened_plasma_energy_over_polarisations_eV": 6.44, "polarisation_of_plasmon_and_onset": "along c", "lowest_plasmon_eV": null, "interband_onset_eV": null, "reflectance_percent": {"450 nm": 58, "550 nm": 65, "633 nm": 68, "650 nm": 69}, "permittivity_at_633_nm": {"ε1": -12, "ε2": 14}, "interband_ε2": {"0.5 eV": 51, "0.75 eV": 66, "1 eV": 21, "1.25 eV": 14, "1.5 eV": 13, "2 eV": 13, "3 eV": 8.6, "5 eV": 5.2}, "plasmonic_quality_−ε1/ε2_at_633_nm": 0.81, "colour_CIELAB": {"L*": 84, "a*": 0, "b*": 6, "C*": 6}, "sunlight_absorbed_by_an_opaque_piece_percent": 27, "daylight_through_a_10_nm_film_percent": 31, "width_of_hyperbolic_range_eV": 0.0, "absorption_of_a_small_sphere_in_water_um2_per_um3": {"400 to 700 nm": 22, "700 to 1350 nm": 3.8}, "mean_interband_ε2_from_800_to_2500_nm": 32}, "ground_state": {"method": "r²SCAN", "program": "dft", "energy_above_hull_meV_per_atom": 16, "magnetic_order": "none"}, "notes_on_the_results": {"notes": ["The free electrons' plasma energy is 6.87 eV (6.4 across c and 7.7 along c). The plasmon is given for light polarised along c, where the crystal conducts best. That polarisation's ε₁ first rises through zero at 7.17 eV, but with an ε₂ of 2.8 that is too damped to count as a plasmon. With such a loss a zero counts only if its width is under a fifth of its energy, and this one's width is 6.17 eV. That polarisation has no plasmon up to 24 eV.", "For light polarised along c, the ε₂ of the transitions between bands is already over 1 at 0.3 eV, the lowest energy that is looked at, so no onset is given.", "At 633 nm, depending on the polarisation, it reflects 69% across c and 66% along c, a contrast of 3 points.", "The absorption of a small sphere of it in water has no strong, clear peak between 0.5 and 5 eV, but rises to 84 μm² per μm³ by 5 eV. The sphere's plasmon needs ε₁ near −3.5 and a small ε₂.", "From 7.18 eV to 7.28 eV, ε₁ is negative for one polarisation and positive for another. But to count as hyperbolic it has to be larger in size than ε₂ in both, and no such range is 0.05 eV wide. Within that stretch it comes nearest at 7.22 eV, where ε is −0.05 + 2.7i across c and 0.05 + 2.7i along c.", "The remaining notes are on the crystal's structure and ground state.", "The crystal lies 16 meV per atom above another structure of this formula, one from Alexandria in space group P4/mmm."]}, "run_times": {"this_property": ["r²SCAN single point with independent-particle optics (8 atoms, 810 k-points, 116 bands, k·p interpolation between the k-points): 73 s on 4 vCPUs (AMD EPYC)."]}}